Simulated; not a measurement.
{"property": "local vibrational modes of a defect", "host": "bulk 2H-WSe₂", "formula": "WSe2", "defect": "Re on a site of W paired with an interstitial H", "symbol": "Re_W–H_i", "charge": "+1", "space_group_of_the_host": "P6_3/mmc", "series": ["Local modes of an interstitial H paired with another defect, in bulk 2H-WSe₂", "Local modes of Re_W–H_i in bulk 2H-WSe₂, by charge", "Local modes of Re_W–H_i(+1) across hosts"], "method": "Every value is calculated by DFT, and not measured, in the plane-wave PAW program VASP 6.6.1, and is in the meta-GGA r²SCAN unless it's under another method's name. The cell has 120 sites, on the measured lattice (Schutte et al., Journal of Solid State Chemistry, 1987, doi:10.1016/0022-4596(87)90057-0), with one mean-value k-point, a cutoff of 500 eV and the PAW files H_GW, Re_pv, Se_GW and W_sv_GW. Its charge has a uniform background, and its forces no correction for that. Each run began with a rough one in PBEsol, from neutral atoms, whose mismatch in charge can set off a BRMIX warning there. The form and spin that it starts from were the lowest at this charge in HSE06, in a search of many sites, shapes and spins in our DFT code, on an earlier build, in which this charge is stable for some Fermi levels. That leaves out states whose carrier spreads into the host's bands. Such a search misses a lower form in about 4% of cases. r²SCAN relaxed that start, and moved the light atom (H#1) by ±0.02 Å along three axes. The other force constants began as the perfect supercell's in r²SCAN, with guessed springs for new bonds. Those that a local mode needs were then calculated, by further moves along it, until at least 95% of it lay along calculated moves. That analysis is by our own code. To compare methods, r²SCAN, the screened hybrid HSE06 and the GGAs PBEsol and RPBE were each set to relax the defect in a cell of 72 sites with one k-point, and to move it there along the highest of those modes, up to three (only the highest of a degenerate set), allowing for a small change in their shape. All keep that one lattice. Each method's own would change its values. There is no dispersion term, spin–orbit coupling, temperature or zero-point expansion of the lattice.", "lab_check": "For modes of H, r²SCAN passed a check against 43 measured lines, mostly stretches, in Si, Ge, III–V and II–VI compounds and oxides. Taking the anharmonic fundamental where one is given, it was 3.3% off on average and 12% at worst, and its changes between defects in one host were 15% off, with the right sign in all 61 that were over 3%. Ten of those stretches have only a harmonic value, which was 5% too high on average. With the same anharmonic shifts, HSE06 was about 4% off (mostly too high), PBEsol 6% (mostly too low) and RPBE 3%. Over both H and heavier atoms, 45 isotope shifts were 4.6% off. Most of the measured lines were read in abstracts, reviews and tables, and no mode in a gap of the host's bands was among them.", "known_error": "Most defects' modes in such crystals differ by under 3% between this cell and a smaller one. But among those for which the smaller was given up, as here, they differed by up to 15%, and no cell larger than this one was tried. Harder PAW files at 950 eV changed 115 defects' modes by 0.5% on average and 7% at most. Moving every atom changed three defects' by at most 0.2%. A mode near a band's edge can count as local in one cell and not in another, and one can be missed if it's weakly localised, above all in a gap, or if it lies mostly on a displaced neighbour. Under 1,000 cm⁻¹ HSE06's values, which come from its forces, are now and then rough. ", "definitions": "A local mode here lies outside the perfect crystal's phonon bands (over 1% above their top, or in a gap and 2.5% clear of them), and has at least 30% of its kinetic energy on the light atoms and their neighbours. The defect's other atoms may have modes of their own, which are given apart, and only where they were calculated and lie over 2% above the bands. The point group is that of the atoms within about 3 Å of the defect, to 0.05 Å. Modes that it makes degenerate are given as one, at their mean, since the cell's shape and its k-points can split them, and can lower the point group too. Wavenumbers are harmonic unless they're called anharmonic, and are for each element's commonest isotope. Whether a mode shows in infrared absorption or Raman scattering isn't calculated. A light atom's force constants and own wavenumbers are with every other atom held, along its three principal axes, and aren't lines of a spectrum. Its quartiles are those of the wavenumbers among which its kinetic energy along that axis is shared once all atoms move. Inside the host's bands these are rough, since they rest mostly on the perfect crystal's force constants, and are no sharp lines. A small v is a vacancy.", "notes": ["A smaller cell, of 72 sites, was tried first and given up. A light atom's bond came out 0.5% off the search's.", "HSE06 gave no result. Its run didn't finish."], "structure_in_r²SCAN": {"shape": "One H lies between the sites, with 2 W at 1.83 Å. One Re lies on a 6-fold site of W, with 1 H at 2.26 Å, 6 Se at 2.47 to 2.56 Å and 2 W at 3.11 Å. Those two atoms are 2.26 Å apart.", "point_group": "C2v", "atoms_Å": {"H#1": "0.000 0.000 0.000", "W#2": "1.618 -0.860 0.000", "W#3": "-1.617 -0.867 0.000", "Re#4": "0.002 2.263 0.001"}, "largest_force_left_eV/Å": 0.007}, "electrons_in_r²SCAN": {"net_spin_μB": 1, "moments_in_the_atoms'_spheres_μB": {"W#2": 0.06, "W#3": 0.06, "Re#4": 0.7}, "least_gap_within_one_spin_at_the_k_point_eV": 1.03, "energies_of_other_net_spins_above_it_unrelaxed_with_72_sites_and_one_k_point_eV": {"3 μB": 1.5}}, "top_of_the_host's_phonon_bands_in_r²SCAN": "313 cm⁻¹, from the force constants of a perfect cell of 120 sites. Those lack the long-range field of the longest longitudinal optical waves, which may lie higher, or in a gap. Without that field a gap among the optical bands can also close, and a mode in it then isn't listed.", "local_modes": [{"r²SCAN_wavenumber_cm⁻¹": 1430, "degeneracy": 1, "lies": "357% above the host's phonon bands", "shares_of_its_kinetic_energy": {"H#1": 1.0}, "moves_for_a_longest_of_1": {"H#1": "-1.00 0.01 0.00"}, "changes_of_bonds_with_those_moves": {"H#1–W#2": 0.89, "H#1–W#3": -0.88}, "direction_of_H#1's_move": "90° from the c axis", "isotopes_in_r²SCAN": [{"change": "D in place of H at H#1", "wavenumber_cm⁻¹": 1014, "shift_cm⁻¹": -416.4, "ratio_of_H's_to_D's": 1.411}], "by_method_with_72_sites_and_one_k_point_cm⁻¹": {"r²SCAN": 1399, "PBEsol": 1349, "RPBE": 1357, "r²SCAN with harder PAW files at 950 eV": 1403}, "methods'_range_as_%_of_their_mean": 3.6}, {"r²SCAN_wavenumber_cm⁻¹": 1136, "degeneracy": 1, "lies": "263% above the host's phonon bands", "shares_of_its_kinetic_energy": {"H#1": 0.99}, "moves_for_a_longest_of_1": {"H#1": "-0.01 -1.00 0.01"}, "changes_of_bonds_with_those_moves": {"H#1–W#2": -0.46, "H#1–W#3": -0.49, "H#1–Re#4": 1.0}, "direction_of_H#1's_move": "90° from the c axis", "isotopes_in_r²SCAN": [{"change": "D in place of H at H#1", "wavenumber_cm⁻¹": 807, "shift_cm⁻¹": -329.8, "ratio_of_H's_to_D's": 1.409}], "by_method_with_72_sites_and_one_k_point_cm⁻¹": {"r²SCAN": 1127, "PBEsol": 1001, "RPBE": 1035, "r²SCAN with harder PAW files at 950 eV": 1124}, "methods'_range_as_%_of_their_mean": 12.0}, {"r²SCAN_wavenumber_cm⁻¹": 848, "degeneracy": 1, "lies": "171% above the host's phonon bands", "shares_of_its_kinetic_energy": {"H#1": 0.99}, "moves_for_a_longest_of_1": {"H#1": "0.00 -0.01 -1.00"}, "direction_of_H#1's_move": "0° from the c axis", "isotopes_in_r²SCAN": [{"change": "D in place of H at H#1", "wavenumber_cm⁻¹": 602, "shift_cm⁻¹": -246.1, "ratio_of_H's_to_D's": 1.409}], "by_method_with_72_sites_and_one_k_point_cm⁻¹": {"r²SCAN": 849, "PBEsol": 788, "RPBE": 790, "r²SCAN with harder PAW files at 950 eV": 847}, "methods'_range_as_%_of_their_mean": 7.6}], "light_atoms_in_r²SCAN": [{"atom": "H#1", "neighbours_Å": {"W#2": 1.832, "W#3": 1.835, "Re#4": 2.263}, "principal_axes": [{"axis": "-1.00 0.01 0.00", "force_constant_eV/Å²": 7.55, "own_wavenumber_cm⁻¹": 1427, "quartiles_cm⁻¹": [1430, 1430, 1430]}, {"axis": "0.01 1.00 -0.01", "force_constant_eV/Å²": 4.76, "own_wavenumber_cm⁻¹": 1133, "quartiles_cm⁻¹": [1140, 1140, 1140]}, {"axis": "0.00 0.01 1.00", "force_constant_eV/Å²": 2.65, "own_wavenumber_cm⁻¹": 845, "quartiles_cm⁻¹": [850, 850, 850]}], "harmonic_zero_point_energy_saved_by_D_meV": 62}], "bonds_by_method_with_72_sites_and_one_k_point_Å": {"mean from H#1 to W#2 and W#3": {"r²SCAN": 1.837, "PBEsol": 1.869, "RPBE": 1.864, "r²SCAN with harder PAW files at 950 eV": 1.837}}, "host_crystal": {"primitive_cell_Å": ["3.2820 0.0000 0.0000", "-1.6410 2.8423 0.0000", "0.0000 0.0000 12.9600"], "supercell_matrices": {"120 sites": [[0, -4, 0], [1, 0, 1], [-5, -3, 0]], "72 sites": [[-2, 2, 0], [-4, -2, 0], [1, 0, 1]]}}, "run_times": ["r²SCAN relaxation, force constants and local modes, in VASP, in the small cell (73 atoms): 1,831 s on 32 vCPUs (AMD EPYC).", "r²SCAN relaxation, force constants and local modes, in VASP, in the main cell (121 atoms): 5,192 s on 32 vCPUs (AMD EPYC).", "r²SCAN relaxation and displacements, in VASP, in the small cell (73 atoms): 2,299 s on 32 vCPUs (AMD EPYC).", "another method's or cell's relaxation and displacements, in VASP, with no result as it passed its time limit: 43,204 s on 32 vCPUs (AMD EPYC).", "another method's or cell's relaxation and displacements, in VASP, with no result as it passed its time limit: 43,204 s on 60 vCPUs (AMD EPYC).", "PBEsol relaxation and displacements, in VASP, in the small cell (73 atoms): 684 s on 32 vCPUs (AMD EPYC).", "RPBE relaxation and displacements, in VASP, in the small cell (73 atoms): 1,527 s on 32 vCPUs (AMD EPYC).", "r²SCAN relaxation and displacements, in VASP, in the small cell, with harder PAW files at 950 eV (73 atoms): 4,519 s on 32 vCPUs (Intel Xeon).", "r²SCAN single point at another spin, in VASP, in the small cell (73 atoms): 178 s on 32 vCPUs (AMD EPYC)."]}